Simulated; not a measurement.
{"fragment": "CH3CH(CH3)NCCH3", "formula": "C5H10N", "face": "θ-CuAl₂(001)", "about": "Part of a network of reactions for the thermal atomic layer deposition of CuAl2 on itself. The slab was cut from the crystal at rev-vdW-DF2's lattice (a = 6.044, c = 4.870 Å), and is 7.1 Å thick, with its lowest 55% of atoms held and Al outermost. In rev-vdW-DF2 it had the lowest surface energy of 29 endings of 9 low-index faces that aren't polar, each in its smallest cell, at chemical potentials midway between those of the film's equilibria with its two neighbouring solids. In rev-vdW-DF2's tests of this slab with Cl, CO and an adatom, a finer k-mesh than the energies' moved an energy of adsorption by up to 0.07 eV (5.8%), a wider cell (where the site was the same) by 0.02 eV (1.8%), and more held layers by 0.10 eV (8.0%), where the percentages are of those energies' mean size. The film is taken to be this form of the crystal, though it may grow in another, or be amorphous.", "method": "Plane-wave PAW DFT. rev-vdW-DF2 made the structures and vibrations, from starts that learned potentials proposed, and r²SCAN+rVV10, optB88-vdW and RPBE are single points on those structures. optB88-vdW is close kin to rev-vdW-DF2, so their agreement shows little, and RPBE has no dispersion, so it binds large fragments too weakly. A star marks what is adsorbed. Each fragment is alone in its cell on a clean face, where a film that grows is crowded and rough. Energies are electronic, with no zero-point energy unless they say so. The slab is Al64Cu24, with its lowest 48 atoms held, in a cell of 1.46 nm² by 25 Å, with a dipole correction. Its k-mesh is 3×3 for structures and 3×3 for energies, which are extrapolated from a Gaussian smearing of 0.2 eV. Each energy had a search for lower electronic states. rev-vdW-DF2's also tested for a magnet, and the other methods have spin only where it found one. Free molecules and solids were relaxed in rev-vdW-DF2 too, in cells and meshes of their own, and each method has one cutoff for them and the slab. Atoms count as bonded within 1.22 times the sum of their covalent radii plus 0.1 Å, and hollows of different stacking aren't told apart. Wavenumbers are with the slab held still, so by the reduced mass the stretch of a bond to one of its atoms is too low, by up to about half where that atom is much the lighter.", "search": "The learned potential PET-MAD relaxed 112 starts, which were made by docking it at random sites. It then tried 96 changes to the lowest. Another learned potential relaxed 144 more starts. DFT relaxed 5 of the proposed structures.", "known_errors": ["Against 9 binding energies of H, O and small molecules on Ru, Rh and Ir, derived from measurements, the mean absolute error was 0.33 eV (29% of the mean size) in rev-vdW-DF2, 0.49 (43%) in r²SCAN+rVV10, 0.33 (29%) in optB88-vdW and 0.29 (25%) in RPBE. In rev-vdW-DF2, all of them were too strong. RPBE's error is mostly that of NH₃ and two alkanes, which it binds too weakly or not at all. In rev-vdW-DF2, 7 differences between them of over 0.2 eV (0.61 on average) were 25% off, and 100% had the right sign. So rev-vdW-DF2 missed our pass mark (0.2 eV and 25%, with differences under 50% off and 85% right in sign). Trends between faces are barely tested. No measured case had a halogen, a precursor or a large ligand, or was on Mo or a compound.", "A random 75 early fragments were searched again, about three times as hard and from another seed. In rev-vdW-DF2 that found a state over 0.1 eV lower (3% of a mean formation energy) in 6 of them, by at most 0.8 eV. The larger ones among them had had about 50 to 65 starts on PET-MAD, where later ones have 112."], "formation_energy_eV": {"reaction": "5 CH4(g) + NH3(g) → CH3CH(CH3)NCCH3* + 6.5 H2(g)", "rev-vdW-DF2": 3.23, "r²SCAN+rVV10": 3.78, "optB88-vdW": 3.06, "RPBE": 5.03, "range": "1.97 eV, 52% of their mean size (0.72 eV without RPBE)", "signs": "agree"}, "in_rev-vdW-DF2": {"bonded": "C to 2 Al; N to 1 Al", "bonds_to_the_slab_Å": {"C5–Al(s)": [2.08, 2.09], "N6–Al(s)": [1.89]}, "own_bonds_Å": {"C1–C5": 1.52, "C5–N6": 1.42, "N6–C7": 1.47, "C7–C9": 1.54, "C7–C13": 1.53}, "bader_charge_e": -1.73, "bader_charges_e": {"C1": 0.02, "C5": -0.73, "N6": -1.31, "C7": 0.36, "C9": 0.01, "C13": 0.01}, "work_function_eV": {"clean": 4.06, "with_it": 3.75}, "largest_move_of_a_slab_atom_Å": 0.35, "poses_and_their_eV_above_it_on_the_structures_mesh": [["C to 2 Al; N to 1 Al", 0.0], ["C to 2 Al; N to 1 Al", 0.11], ["C to 1 Al; N to 1 Al", 0.17]], "structure_Å": "C1 0.00 0.00 2.66; H2 0.56 -0.75 3.25; H3 0.74 0.71 2.26; H4 -0.64 0.56 3.36; C5 -0.77 -0.65 1.52; N6 -1.74 -1.63 1.84; C7 -2.26 -1.70 3.22; H8 -1.42 -1.50 3.91; C9 -3.33 -0.63 3.45; H10 -4.23 -0.84 2.85; H11 -2.97 0.38 3.17; H12 -3.63 -0.60 4.51; C13 -2.80 -3.09 3.54; H14 -3.11 -3.14 4.59; H15 -2.03 -3.86 3.37; H16 -3.67 -3.33 2.92; Al(s) 0.44 -1.41 0.01; Al(s) -1.63 0.66 0.12; Al(s) -2.52 -2.45 0.32"}, "run_times": ["a search for a fragment's poses with the learned potential PET-MAD (104 atoms): 530 s on 16 vCPUs (AMD EPYC).", "relaxations with a learned potential, and not DFT (104 atoms): 15 s on one shared H100.", "rev-vdW-DF2 relaxation of a slab, 6 runs (88 to 104 atoms): 45 to 458 s each on 16 vCPUs (AMD EPYC).", "rev-vdW-DF2 single point on a slab, with a search for lower electronic states, 3 runs (88 to 104 atoms): 29 to 256 s each on 16 vCPUs (AMD EPYC).", "r²SCAN+rVV10 single point on a slab, with a search for lower electronic states, 2 runs (88 to 104 atoms): 112 to 268 s each on 16 vCPUs (AMD EPYC, Intel Xeon).", "optB88-vdW single point on a slab, with a search for lower electronic states, 2 runs (88 to 104 atoms): 32 to 263 s each on 16 vCPUs (AMD EPYC, Intel Xeon).", "RPBE single point on a slab, with a search for lower electronic states, 2 runs (88 to 104 atoms): 34 to 90 s each on 16 vCPUs (AMD EPYC, Intel Xeon).", "rev-vdW-DF2 force constants of an adsorbate by finite differences in the DFT code, 3 runs (104 atoms): 617 to 2,759 s each on 16 vCPUs (AMD EPYC, Intel Xeon)."]}